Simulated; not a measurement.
{"formula": "Ca5Al6O14", "space_group": "Cmc2_1", "property": "surface energy and band edges", "of": {"face": "(1 0 0)", "terminations": ["2 O, with CaAl at 0.18 Å beneath it as cut", "CaAl2O4, with 2 O at 1.43 Å beneath it as cut"]}, "method": {"name": "r²SCAN on a slab, with HSE06 for the band edges that are marked so", "program": "dft", "known_error": "In our tests on ten faces, ionisation energies were on average 0.4 eV off in HSE06 and 0.8 in r²SCAN, and up to 1.1 and 1.7 too low (MgO), and seven faces' affinities 0.3 and 0.4 eV off on average, and up to 0.9 and 1.2; the surface energy is untested."}, "notes": ["The cut parts groups that share a corner in the crystal, and leaves the bridging O on only one of them. Such a face may bond again in a way that wasn't found, and lie much lower.", "The band edges are the crystal's own, and leave out the face's states in the gap, which either side may hold.", "The slab's two sides differ, so its energy and stress are their means, and any pair of numbers is in the order of the terminations.", "The slab is bare and stoichiometric. A learned potential (PET-OMat) chose its cut and starting positions, from which r²SCAN relaxed it, with its middle held. A reconstruction may have been missed.", "The remaining notes are on the crystal's structure and ground state.", "The gap in r²SCAN is typically 20 to 30% too narrow, by our tests."], "caution": "Some of these results are doubtful; see the notes after them.", "structure": {"cell": {"a": 11.265, "b": 10.978, "c": 10.284}, "sites": [["Ca", "4a", 0, 0.0246, 0], ["Ca", "8b", 0.1417, 0.3182, 0.0423], ["Ca", "8b", 0.1586, 0.3936, 0.4917], ["Al", "4a", 0, 0.201, 0.3018], ["Al", "4a", 0, 0.4988, 0.7784], ["Al", "8b", 0.1434, 0.1459, 0.7325], ["Al", "8b", 0.2442, 0.0985, 0.2657], ["O", "4a", 0, 0.1272, 0.6737], ["O", "4a", 0, 0.1987, 0.1328], ["O", "4a", 0, 0.3544, 0.3527], ["O", "4a", 0, 0.4929, 0.1093], ["O", "8b", 0.1271, 0.4358, 0.8562], ["O", "8b", 0.1263, 0.1317, 0.3702], ["O", "8b", 0.1593, 0.1488, 0.9015], ["O", "8b", 0.2152, 0.2766, 0.6656], ["O", "8b", 0.2261, 0.0249, 0.6565]], "relaxed_in": "r²SCAN", "starting_structure": "a measured one from the Crystallography Open Database", "slab": {"atoms": 150, "thickness_A": 16.9, "surface_cell": {"a": 10.28, "b": 10.98, "gamma": 90.0}}}, "values": {"mean_surface_energy_J_per_m2": 1.64, "ionisation_energy_eV": [5.5, 6.9], "electron_affinity_eV": [0.51, 1.91], "ionisation_energy_hse06_eV": [6.22, 7.64], "electron_affinity_hse06_eV": [0.23, 1.65], "filled_surface_states_above_valence_top_eV": 1.31, "empty_surface_states_below_conduction_bottom_eV": 0.75, "mean_tensile_surface_stress_averaged_over_directions_N_per_m": -1.0, "outer_atoms_move_out_from_slab_middle_A": [{"O": {"least": -0.35, "greatest": -0.01}}, {"O": {"least": -0.23, "greatest": 0.05}, "Al": -0.24, "Ca": -0.44}]}, "ground_state": {"method": "r²SCAN", "program": "dft", "energy_above_hull_meV_per_atom": 0, "magnetic_order": "none"}, "notes_on_the_results": {"notes": ["The lowest of the face's empty states lies only 1.26 eV under the lower of the two vacuum levels. If it's on that side, it may reach well outside the face.", "The surface stress isn't converged with thickness: a thinner slab gives -0.7 N/m.", "The cut breaks 10.6 Ca–O (2.27 to 2.60 Å) and 5.3 Al–O (1.74 to 1.78 Å) bonds per nm², besides 1.8 Ca–O (3.06 Å) contacts, for the two new faces together."]}, "run_times": {"this_property": ["The learned potential PET-OMat, first guess at the structure, which DFT may not use (50 atoms): 15 s on 4 vCPUs (AMD EPYC).", "The learned potential PET-OMat, screening and relaxations of candidate slabs, 6 runs: from 3.1 min (at most 128 atoms, 1 face) to 16 min (at most 200 atoms, 8 faces) on 16 vCPUs (AMD EPYC), summing to 42 min.", "r²SCAN relaxation in a fixed cell, 6 runs (cell with vacuum): from 47 s (100 atoms, 4 k-points, 6 steps) to 2.1 min (150 atoms, 6 k-points, 5 steps) on 16 vCPUs (AMD EPYC), summing to 7.9 min.", "r²SCAN single point, 14 runs: from 21 s (50 atoms, 3×3×3 k-mesh) to 3.1 min (100 atoms, 49 k-points, cell with vacuum) on 16 vCPUs, summing to 15 min.", "r²SCAN single point, 4 runs (50 atoms): from 42 s (20 k-points) to 70 s (24 k-points) on 4 vCPUs (AMD EPYC), summing to 3.7 min.", "r²SCAN single point with band energies, 3 runs (150 atoms, cell with vacuum): from 2.4 min (4 k-points, bands at 12 k-points) to 4.5 min (6 k-points, bands at 14 k-points) on 16 vCPUs (AMD EPYC), summing to 9.3 min.", "r²SCAN single point with band energies, 2 runs (50 atoms, bands at 1 k-point): 23 s (8 k-points) and 36 s (16 k-points) on 4 vCPUs (AMD EPYC).", "HSE06 single point (50 atoms, 8 k-points): 32 s on 16 vCPUs (AMD EPYC).", "HSE06 single point, 2 runs (100 atoms, 4 k-points, cell with vacuum): 29 to 46 min each on 32 vCPUs.", "Together these used 61 vCPU-hours.", "These runs were for 5 cuts of its faces together."]}}